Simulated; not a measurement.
{"formula": "MnSiO3", "space_group": "P2_1/c", "property": "vacancy", "of": {"defect": "Mn vacancy", "site": ["Mn", "4e", 0.2481, 0.0122, 0.4797], "charge": 0}, "method": {"name": "r²SCAN+U (U = 1.7 eV on Mn) supercell, relaxed in a fixed cell", "program": "dft"}, "notes": ["It is in an antiferromagnetic supercell of 120 atoms that repeats every 10.7 Å.", "With a U, the energy of elemental Mn has a shift that is fitted to measured formation enthalpies.", "In the compound the chemical potential of Mn is at most its element's, and wherever it is lower, the vacancy costs less by as much.", "Only the neutral defect was calculated, though in a crystal with a gap a charged one may cost less.", "An element's sites are numbered in the order in which the structure lists them.", "The remaining notes are on the crystal's structure and ground state.", "The measured crystal that matches it was made under high pressure, and may be only metastable at normal pressure.", "In our tests on oxides of divalent Mn or Ni, the gap in r²SCAN with a U was mostly too narrow, by up to 1.8 eV.", "r²SCAN+U can choose the wrong magnetic order, or give one to a crystal that really has none."], "values": {"formation_energy_with_its_atom_put_in_its_element_eV": 4.01, "element_as": "Mn's fitted energy", "change_of_net_moment_muB": 3.0}, "structure": {"cell": {"a": 9.616, "b": 9.234, "c": 5.318, "beta": 102.89}, "sites": [["Mn", "4e", 0.2481, 0.0122, 0.4797], ["Mn", "4e", 0.249, 0.649, 0.4836], ["Si", "4e", 0.0505, 0.1653, 0.8004], ["Si", "4e", 0.4552, 0.1628, 0.2414], ["O", "4e", 0.1013, 0.213, 0.1081], ["O", "4e", 0.1225, 0.6593, 0.77], ["O", "4e", 0.1297, 0.0182, 0.7548], ["O", "4e", 0.3722, 0.6615, 0.1945], ["O", "4e", 0.3801, 0.0071, 0.2187], ["O", "4e", 0.3968, 0.2404, 0.4792]], "relaxed_in": "r²SCAN+U (U = 1.7 eV on Mn)", "starting_structure": "a measured one from the Crystallography Open Database"}, "ground_state": {"method": "r²SCAN+U", "program": "dft", "energy_above_hull_meV_per_atom": 0, "magnetic_order": "antiferromagnetic"}, "notes_on_the_results": {"notes": ["Of the sites that DFT relaxed, the cheapest is Mn1.", "Relaxing moves the nearest atoms: 4 O by 0.07 to 0.24 Å outwards. The distances that shorten by 0.4 Å or more, to under 3.6 Å, are 2 O–O from 3.19 to 2.77 Å.", "The crystal's gap in r²SCAN+U is 3.26 eV, and the vacancy leaves 2.0 empty states in it, about 0.8 eV above the valence band.", "If Mn's charge in the crystal is +2, as was assumed, its vacancy leaves two holes. A U can hold them on single atoms, so relaxations were started with them on chosen atoms, and with none chosen. In the lowest, they go mainly to 1 Mn at 3.0 Å and 1 Mn at 3.1 Å from the empty site. The moment within those atoms' spheres is 3.3 to 3.4 μB, against 4.2 in the crystal. Of the three starts, two ended in that state. The start with none chosen ended with them on 1 Mn at 3.4 Å and 1 Mn at 5.7 Å, 0.15 eV higher, and with a net moment of 5.0 μB in the cell against the lowest's 3.0. No start put a lone hole on a single anion. Other placements may be lower.", "A learned potential (PET-OMat) gave DFT its first guesses, and found no other low minimum by pushing the atoms around this vacancy. Two further starting structures for DFT, on one of the sites, had a new bond between two of the vacancy's anions. Those gave no clearly lower form. Also relaxed: Mn2, 0.47 eV higher (its largest move is Mn's 0.40 Å)."]}, "run_times": {"this_property": ["The learned potential PET-OMat, relaxations of a supercell with a vacancy (119 atoms, 2 defect positions): 6.0 min on 16 vCPUs (AMD EPYC).", "r²SCAN+U relaxation in a fixed cell, 13 runs (4 k-points, spin-polarised): from 79 s (120 atoms, 6 steps) to 5.4 min (119 atoms, 16 steps) on 16 vCPUs (AMD EPYC), summing to 48 min.", "r²SCAN+U single point, 2 runs (40 atoms, spin-polarised): 30 s (12 k-points) and 5.3 min (36 k-points) on 4 vCPUs (AMD EPYC).", "r²SCAN+U single point (119 atoms, 12 k-points, spin-polarised): 2.2 min on 16 vCPUs (AMD EPYC).", "Together these used 16 vCPU-hours.", "Its runs, timed or not, include those on the perfect crystal, but not any shared ones behind its element's energy."]}}